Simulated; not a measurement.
{"formula": "GeNb2O6", "space_group": "Cc", "property": "point defect", "of": {"defect": "Ga on Ge's site"}, "method": {"name": "HSE06 supercell at one k-point, with the atoms held where r²SCAN left them after a search in PBEsol, and corrected for its size", "program": "VASP 6.6.1, with our DFT code for the band gap and the permittivities, and pydefect 0.10.1 for the correction"}, "notes": ["Charges from +1 to −1 were calculated, in a supercell of 72 atoms whose images lie 10.4 Å apart. There, at one mean-value k-point, away from Γ, VASP relaxed eight defect structures with PBEsol, and then, with r²SCAN, the best at each charge that the defect held. A relaxation stops, often at its first step in the second functional, once it is predicted to gain under 4 meV more in the first or 8 meV in the second, and that gain is counted. One that runs out of steps may have up to 50 meV left. The size correction (after Kumagai and Oba) uses a static permittivity of 20 to 47 by axis.", "Only the nearest neighbours are listed, so longer bonds may be left out.", "The remaining notes are on the crystal's structure and ground state.", "The gap in r²SCAN is typically 20 to 30% too narrow, by our tests."], "caution": "Some of these results are doubtful; see the notes after them.", "structure": {"cell": {"a": 16.862, "b": 4.876, "c": 5.574, "beta": 89.99}, "sites": [["Ge", "4a", 0, 0.1895, 0], ["Nb", "4a", 0.1627, 0.2457, 0.3805], ["Nb", "4a", 0.3255, 0.2567, 0.0232], ["O", "4a", 0.0599, 0.077, 0.2946], ["O", "4a", 0.1321, 0.4588, 0.6309], ["O", "4a", 0.2083, 0.0612, 0.0457], ["O", "4a", 0.2713, 0.4371, 0.3423], ["O", "4a", 0.3483, 0.0415, 0.7598], ["O", "4a", 0.4213, 0.4253, 0.0756]], "relaxed_in": "r²SCAN", "starting_structure": "a guess, made by putting other elements into another crystal's structure, and relaxing or resizing it with learned potentials"}, "values": {"host_band_gap_eV": 2.69, "stable_charges": [1, 0, -1], "transition_levels": [{"charges": "+1/0", "above_valence_band_eV": 1.71, "below_conduction_band_eV": 0.98}, {"charges": "0/-1", "above_valence_band_eV": 1.86, "below_conduction_band_eV": 0.83}]}, "ground_state": {"method": "r²SCAN", "program": "our DFT code", "energy_above_hull_meV_per_atom": 17, "magnetic_order": "none"}, "notes_on_the_results": {"notes": ["VASP then ran HSE06 on three of the defect's structures and on the perfect cell, with the atoms held. Those are the states that were stable in r²SCAN or might become so, and the hybrid hasn't tested any other charge. The valence-band top is the perfect cell's highest level, moved by r²SCAN's step from its k-point to the true top, and the gap of 2.7 eV is HSE06's by our DFT code.", "As the Fermi level rises through the gap, the defect's charge goes from +1 to 0, then −1. (+1/0) lies 1.71 eV above the valence-band top and 0.98 eV below the conduction-band bottom. (0/−1) lies 1.86 eV above the valence-band top and 0.83 eV below the conduction-band bottom.", "Counting from the valence-band top, the study from r²SCAN's energies, in the same gap, has (+1/0) at 1.56 eV; (0/−1) at 1.80 eV.", "At a charge of −1, it has 3 O at 2.07 to 2.24 Å, where Ge had 3 O at 1.90 to 2.00 Å. At a charge of 0, with one unpaired electron and 58% of the atoms' spin on one Ga, it has 3 O at 1.87 to 1.99 Å, where Ge had 3 O at 1.90 to 2.00 Å. At a charge of +1, it has 4 O at 1.80 to 2.05 Å, where Ge had 3 O at 1.90 to 2.00 Å, and lies 0.6 Å off the site.", "The charge 0 is stable by only 0.08 eV, which is within this method's error, so it may not be stable at all. In such a compound of Nb, HSE06's gap may be too wide as well as too narrow, and the levels' depths err with it."], "on_the_method": {"known_error": "Twenty donors' levels were 0.13 eV from measured ones on average, but the eight deeper than 0.1 eV were 0.3 off and the worst 1.2."}}, "run_times": {"this_property": ["Our DFT code, r²SCAN single point (18 atoms, 36 k-points): 14 s on 4 vCPUs (Intel Xeon).", "Our DFT code, HSE06 single point with band energies (18 atoms, 36 k-points, bands at 2 k-points): 46 s on 16 vCPUs (AMD EPYC).", "Our DFT code, r²SCAN single point with band energies (18 atoms, 100 k-points, bands at 4 k-points): 39 s on 4 vCPUs (Intel Xeon).", "Our DFT code, r²SCAN DFPT Γ-point phonons, permittivity and Born charges with their ground state (18 atoms, 72 k-points, further k-points of its own for the field's response): 89 s on 16 vCPUs (AMD EPYC).", "pydefect, finite-size charge corrections, 9 runs: 1 to 2 s each on 4 vCPUs (AMD EPYC), summing to 16 s.", "Its runs, timed or not, include those on the perfect crystal, and the semilocal search for the defect's structures."]}}